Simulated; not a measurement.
{"formula": "Ti(IO3)4", "space_group": "P-1", "property": "Seebeck coefficient against doping and temperature", "of": {"carriers": "electrons"}, "method": {"name": "Boltzmann equation at a constant relaxation time, on HSE06's bands with spin–orbit coupling, as our own script fitted them to its levels and r²SCAN's", "program": "The DFT code and BoltzTraP2 26.3.1", "known_error": "In our only tests with gaps over 1 eV in r²SCAN, on three oxides and TiCoSb, whose gaps reach 2.2 eV, it fell short of all 14 measured coefficients, typically by a third."}, "notes": ["BoltzTraP2 interpolated the bands from 268 k-points that symmetry leaves distinct, and misses further points near the edges by about 1 meV.", "Each mass is that of one parabolic band with as many electrons and the same conductivity or Seebeck coefficient.", "The values without an axis are for grains of all orientations side by side. In so low a symmetry the axes are the conductivity's principal ones, which are found anew at each doping and temperature.", "While one sign of carrier conducts, the coefficient depends on how the relaxation time changes with energy, and not on its length. The second set of values has scattering in proportion to the density of states, which in doped crystals missed measurements by more, nearly always falling short, and sometimes had the wrong sign.", "Doping only moves the Fermi level in the static crystal's bands, which is crude at 10²¹ per cm³. Phonon drag and polarons are left out, and whether the crystal can be so doped or so heated isn't calculated.", "The remaining notes are on the crystal's structure and ground state.", "The gap in r²SCAN is typically 20 to 30% too narrow, by our tests."], "caution": "Some of these results are doubtful; see the notes after them.", "structure": {"cell": {"a": 5.38, "b": 6.813, "c": 7.521, "alpha": 89.91, "beta": 75.39, "gamma": 77.88}, "sites": [["Ti", "1a", 0, 0, 0], ["I", "2i", 0.0761, 0.3149, 0.3216], ["I", "2i", 0.4818, 0.2611, 0.7768], ["O", "2i", 0.0621, 0.738, 0.872], ["O", "2i", 0.1551, 0.4423, 0.6124], ["O", "2i", 0.262, 0.9036, 0.1304], ["O", "2i", 0.2751, 0.0743, 0.7991], ["O", "2i", 0.3389, 0.8005, 0.4557], ["O", "2i", 0.3483, 0.4045, 0.1828]], "relaxed_in": "r²SCAN", "starting_structure": "a calculated one from the Open Quantum Materials Database"}, "values": {"net_doping_per_cm3": [1e+18, 1e+19, 1e+20, 1e+21], "seebeck_coefficient_microvolt_per_K": {"300 K": [-478, -284, -120, -53], "600 K": [-594, -397, -215, -93], "900 K": [-671, -473, -282, -125]}, "seebeck_coefficient_with_scattering_by_density_of_states_microvolt_per_K": {"300 K": [-416, -223, -62, 26], "600 K": [-510, -313, -128, 7], "900 K": [-577, -379, -186, -25]}, "seebeck_coefficient_by_axis_microvolt_per_K": {"best conducting": {"300 K": [-483, -289, -126, -48], "600 K": [-599, -402, -219, -86], "900 K": [-670, -472, -280, -114]}, "second": {"300 K": [-468, -273, -103, -83], "600 K": [-577, -381, -206, -128], "900 K": [-686, -488, -303, -156]}, "third": {"300 K": [-479, -284, -121, -19], "600 K": [-598, -401, -212, -61], "900 K": [-654, -456, -261, -108]}}, "conductivity_over_relaxation_time_1e18_per_ohm_m_s": {"300 K": [0.033, 0.33, 3.0, 17], "600 K": [0.026, 0.26, 2.4, 15], "900 K": [0.019, 0.19, 1.8, 12]}, "conductivity_over_relaxation_time_by_axis_1e18_per_ohm_m_s": {"best conducting": {"300 K": [0.058, 0.57, 5.3, 34], "600 K": [0.047, 0.47, 4.4, 28], "900 K": [0.034, 0.34, 3.3, 23]}, "second": {"300 K": [0.027, 0.26, 2.2, 12], "600 K": [0.018, 0.18, 1.6, 11], "900 K": [0.013, 0.13, 1.2, 9.8]}, "third": {"300 K": [0.015, 0.15, 1.4, 6.2], "600 K": [0.012, 0.12, 1.1, 5.4], "900 K": [0.0087, 0.086, 0.8, 4.6]}}, "fermi_level_above_the_conduction_band_bottom_eV": {"300 K": [-0.08, -0.02, 0.07, 0.25], "600 K": [-0.23, -0.1, 0.03, 0.22], "900 K": [-0.41, -0.23, -0.05, 0.17]}, "conductivity_mass_in_electron_masses": {"300 K": [0.85, 0.86, 0.95, 1.6], "600 K": [1.1, 1.1, 1.2, 1.9], "900 K": [1.5, 1.5, 1.6, 2.3]}, "seebeck_mass_in_electron_masses": {"300 K": [0.89, 0.9, 0.97, 1.8], "600 K": [1.1, 1.1, 1.2, 1.7], "900 K": [1.3, 1.3, 1.4, 1.6]}, "highest_power_factor_over_relaxation_time_1e10_W_per_m_K2_s": {"300 K": 4.8, "600 K": 14, "900 K": 20}, "doping_at_that_power_factor_per_cm3": {"300 K": 1e+21, "600 K": 5e+20, "900 K": 6e+20}, "seebeck_coefficient_at_that_power_factor_microvolt_per_K": {"300 K": -53, "600 K": -119, "900 K": -160}, "with_a_coefficient_of_at_least_100_microvolt_per_K": {"highest_power_factor_over_relaxation_time_1e10_W_per_m_K2_s": {"300 K": 4.2}, "doping_at_that_power_factor_per_cm3": {"300 K": 9e+19}, "seebeck_coefficient_at_that_power_factor_microvolt_per_K": {"300 K": -126}}, "gap_of_these_bands_eV": 3.75}, "ground_state": {"method": "r²SCAN", "program": "dft", "energy_above_hull_meV_per_atom": 0, "magnetic_order": "none"}, "notes_on_the_results": {"notes": ["The bands are r²SCAN's, corrected by a fit to HSE06's own levels at 52 k-points. Near the edges the fit misses a point that is left out of it by about 9 meV, on average.", "The bands have a gap of 3.75 eV, against a gap of 2.78 eV in r²SCAN with spin–orbit coupling.", "Within 0.3 eV of their bottom, the conduction bands have minima at the zone-boundary point k = (0, 0.5, −0.5) (one valley). Here k is in the reciprocal axes of the conventional cell. Near the valence band's top the fit misses one of HSE06's own levels by 33 meV. Valleys with a barrier of under 15 meV between them count as one.", "The highest power factor is sought among the dopings of 10¹⁷ to 10²¹ per cm³ that give the coefficient the carriers' own sign, and leave the Fermi level within 0.5 eV of the gap. At 300 K it is still rising at one of those limits. At 300 K its coefficient is under 100 μV/K in size, so the carriers' own conduction of heat would leave a poor thermoelectric."]}, "run_times": {"this_property": ["r²SCAN+SOC single point with band energies, 7 runs (17 atoms, 45 k-points): from 17 s (bands at 13 k-points) to 52 s (bands at 85 k-points) on 16 vCPUs (Intel Xeon), summing to 4.3 min.", "Gaussian-process model of a hybrid's correction to the bands, 4 runs: 1 to 2 s each on 4 vCPUs (AMD EPYC), summing to 6 s.", "HSE06+SOC single point with band energies, 4 runs (17 atoms, 18 k-points, light settings): from 2.2 min (bands at 9 k-points) to 3.1 min (bands at 12 k-points) on 16 vCPUs (Intel Xeon), summing to 10 min.", "BoltzTraP2, band interpolation and Boltzmann transport (17 atoms, 15 bands, 268 irreducible k-points): 6 s on 4 vCPUs (AMD EPYC).", "BoltzTraP2, band interpolation and search for valleys (17 atoms, 15 bands, 268 irreducible k-points): 2 s on 4 vCPUs (AMD EPYC).", "Together these used 3.9 vCPU-hours."]}}